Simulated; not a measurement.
{"formula": "BaIr2Zn", "space_group": "R3m", "property": "magnetic moments under pressure", "method": {"name": "r²SCAN, from cells of slightly less and more volume with the shape and atoms relaxed, at 0 K", "program": "dft", "known_error": "In our tests of r²SCAN on three strongly magnetic metals, the net moment's fall with pressure was within 12% of the measured one in two of them, but three times too small in YFe₂, and in 29 crystals whose d ln m/d ln V was 1 or more, another meta-GGA found no magnetic order in half, and typically differed by a factor of two in the rest."}, "notes": ["The values leave out spin–orbit coupling.", "The remaining notes are on the crystal's structure and ground state.", "The magnetic orders were compared without spin–orbit coupling, which is strong on Ir, and can change which is lowest."], "caution": "The crystal's structure or ground state is in some doubt; see the notes after the results.", "values": {"log_moment_slope_with_log_volume": 1.68, "hydrostatic_bulk_modulus_GPa": 81.6}, "structure": {"cell": {"a": 4.405, "c": 16.839}, "sites": [["Ba", "3a", 0, 0, 0], ["Ir", "3a", 0, 0, 0.1861], ["Ir", "3a", 0, 0, 0.5129], ["Zn", "3a", 0, 0, 0.8165]], "relaxed_in": "r²SCAN", "starting_structure": "a calculated one from the Alexandria database"}, "ground_state": {"method": "r²SCAN", "program": "dft", "energy_above_hull_meV_per_atom": 28, "magnetic_order": "ferromagnetic", "kind_of_order_is_decided_in_this_method": false}, "notes_on_the_results": {"notes": ["With 2% less and more volume (steps of 0.02 in ln V), and the shape and atoms relaxed, in the same magnetic order, the pressure changes by +1.70 and −1.57 GPa, which is a bulk modulus of 81.6 GPa. Each 1% of volume changes a by 0.19% and c by 0.61%.", "The integral of the spin density's size, which is 0.22 μB per atom, changes by −3.39% when squeezed and by +3.33% when stretched, so d ln m/d ln V is 1.68. The net moment changes by −0.019 and +0.020 μB per formula unit.", "The remaining notes are on the crystal's structure and ground state.", "The magnetic order is undecided, since the lowest states are too close to rank with confidence. DFT often gives a metal weak moments that the real one lacks, so this one's may not be real."]}, "run_times": {"this_property": ["r²SCAN relaxation in a fixed cell, 5 runs (4 atoms, 2,560 k-points, spin-polarised): from 21 s (1 step) to 43 s (3 steps) on 16 vCPUs (AMD EPYC), summing to 2.6 min."]}}